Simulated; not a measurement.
{"formula": "YMn4B", "space_group": "P6/mmm", "property": "magnetic ground state among collinear orders", "method": {"name": "r²SCAN", "program": "dft", "known_error": "On metals of V to Ni other than oxides and halides in our tests, it told rightly whether a magnet has a net moment or is an antiferromagnet in 82 of 96, made strong magnets' net moments 14% too large on average, and gave moments to 13 of 22 that have no magnetic order. Its competing phases and elements may have used any of our builds. Put on one zero, their energies agreed within 0.13 meV per atom in nine of ten, but about one magnetic run in fifty ended in another state."}, "notes": ["The moments are spins alone, and a site's is that within a sphere whose radius is about 0.4 of its atom's shortest bond.", "A label such as Y1 counts that element's sites, in the structure's order.", "Moments that are too large can reverse the polarisation's sign, as they do in iron.", "In our tests r²SCAN made most magnetic metals' net moments too large, a few by over half. A weak moment can be several times too large, and even a large one may not be real.", "r²SCAN's large moments on Mn made several metals' volumes over 5% too large in our tests."], "caution": "Some of these results are doubtful; see the notes after them.", "values": {"magnetic_order": "ferrimagnetic", "kind_of_order_is_decided_in_this_method": true, "net_moment_μB_per_formula_unit": 4.87, "magnetisation_T": 0.65, "site_moments_μB": {"Y1": -0.16, "Y2": -0.18, "Mn1": -3.53, "Mn2": 2.73, "B": -0.26}, "spin_polarisation_at_fermi_level_percent": -53, "list_of_orders": [{"order": "the ground state's order (spins opposed in all of the Mn1–Mn2 pairs at 2.72 Å and none of the Mn2–Mn2 pairs at 4.43 Å)", "energy_meV_per_magnetic_atom": -101}, {"order": "spins opposed in 5/6 of the Mn1–Mn2 pairs at 2.72 Å and 1/3 of the Mn2–Mn2 pairs at 4.43 Å", "energy_meV_per_magnetic_atom": -69}, {"order": "spins opposed in half of the Mn1–Mn2 pairs at 2.72 Å and none of the Mn2–Mn2 pairs at 4.43 Å", "energy_meV_per_magnetic_atom": -69}, {"order": "parallel spins", "energy_meV_per_magnetic_atom": 0}]}, "structure": {"cell": {"a": 5.316, "c": 7.171}, "sites": [["Y", "1a", 0, 0, 0], ["Y", "1b", 0, 0, 0.5], ["Mn", "2c", "1/3", "2/3", 0], ["Mn", "6i", 0.5, 0, 0.2929], ["B", "2d", "1/3", "2/3", 0.5]], "relaxed_in": "r²SCAN", "starting_structure": "a calculated one from the Alexandria database"}, "ground_state": {"method": "r²SCAN", "program": "dft", "energy_above_hull_meV_per_atom": 79}, "notes_on_the_results": {"notes": ["By their coarse meshes of k-points, the list's energies can be several meV off.", "The polarisation is averaged over about 0.1 eV, and is negative since it favours the minority spin.", "Spins are opposed in all of the Mn1–Mn2 pairs at 2.60 Å and in none of the Mn2–Mn2 pairs at 2.66 Å.", "This is the lowest state found from 25 collinear starts. The list's distances and energies, per Mn, are from rougher runs with fewer k-points, on the structure relaxed from parallel spins. With the two compared states relaxed and with the full k-points, this state lies 131 meV per Mn below parallel spins. The list leaves out further states, from −62 up."]}}